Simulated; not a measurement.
{"material": "amorphous B₀.₇Ca₀.₃O₁.₃₅ on GaN", "family": "amorphous insulators on GaN and silicon carbide", "design": {"channel": "GaN", "host": "B", "guest": "Ca", "share": 0.3, "nitrogen": 0}, "what": "one cell of amorphous B₀.₇Ca₀.₃O₁.₃₅", "formula": "Ca16B38O73", "method": "Quenched from the melt with the learned potential PET-MAD, which also gave the vibrations, and relaxed with its cell in r²SCAN (our DFT code). The gap with vibrations is from one snapshot, so its difference from the gap at rest is noisy. A gap is at Γ. It passes over one filled level for every 20 anions, and up to as many empty ones that are spread over fewer than ten atoms. The optical permittivity is from r²SCAN in VASP.", "check_against_measurements": {"summary": "Barriers for holes were compared with 18 photoemission values from three groups, mostly of simple oxides on GaN. A change of insulator within one group's values was 0.63 eV off, against 1.03 eV for predicting no change, but among the metal oxides alone it was hardly better than predicting no change. Barriers for electrons failed the same check (1.6 eV off, no better than no change), and oxynitrides, the interface's own dipole and the other properties are unchecked.", "properties": {"barrier for holes": {"bar": "missed, with an error in a change of 0.63 eV, where 0.5 was allowed and predicting no change gives 1.03", "least_change_taken_as_resolved": "0.65 eV"}}, "failed": {"barrier for electrons": "an error in a change of 1.63 eV, against a bar of 0.50 and 1.60 for predicting no change"}}, "known_limit": "Against 12 measured cases on GaN and SiC, ten of this method's conduction edges were within about 0.8 eV, as often high as low. MgO's was about 3 eV too low, and that of an oxide of Al and Ti 1.5 eV too high. So a change in the barrier for electrons between insulators was no better than predicting none.", "caveats": ["By our own rule, a cell is partly crystallised if its cations' strongest Bragg peak is over half a perfect crystal's. Glassy ones have 0.15 to 0.4 of it, and some lie between.", "The hybrid's gaps of these glasses can miss those of real films by about 2 eV either way. Silica's is 9.9 eV against a measured 8.9 (Afanas'ev and Stesmans, 2000), and MgO's barriers on GaN are 2.3 eV for holes and 0.1 for electrons, against a measured 1.2 and 2.8 (Supardan and colleagues, 2019)."], "quench_ps": 15.3, "partly_crystallised": false, "density_g_cm3": 2.16, "optical_permittivity_zz": 2.329, "gap_ev": {"r2scan": 4.996, "hse06": 6.025, "dielectric_dependent_pbe0": 8.474, "dielectric_dependent_pbe0_with_vibrations": 8.101}, "cations": {"B": {"anions_around": 2.947, "median_bond_angstrom": 1.38}, "Ca": {"anions_around": 6.25, "median_bond_angstrom": 2.4}}, "largest_force_left_ev_angstrom": 0.053, "structure_from_learned_potential": {"lattice_angstrom": [[12.158, 0.0, 0.0], [0.0, 12.158, 0.0], [0.0, 0.0, 12.158]], "sites_fractional": [["B", 0.1623, 0.3074, 0.1], ["Ca", 0.3913, 0.9818, 0.2677], ["B", 0.7137, 0.957, 0.5169], ["O", 0.3419, 0.162, 0.6453], ["O", 0.3804, 0.7313, 0.2979], ["O", 0.5514, 0.9079, 0.0462], ["B", 0.3703, 0.9885, 0.483], ["O", 0.1622, 0.2113, 0.8145], ["O", 0.0826, 0.3629, 0.1572], ["O", 0.1288, 0.7824, 0.6793], ["Ca", 0.4407, 0.2318, 0.5024], ["B", 0.459, 0.4201, 0.3447], ["O", 0.3932, 0.2625, 0.8652], ["O", 0.3865, 0.5913, 0.967], ["B", 0.088, 0.1791, 0.7505], ["B", 0.7495, 0.2337, 0.0441], ["B", 0.5266, 0.831, 0.9615], ["O", 0.8292, 0.0264, 0.067], ["Ca", 0.8736, 0.0307, 0.6975], ["O", 0.6347, 0.2247, 0.5359], ["Ca", 0.1013, 0.472, 0.4406], ["B", 0.4138, 0.3687, 0.893], ["O", 0.0605, 0.2859, 0.415], ["B", 0.7219, 0.6407, 0.1894], ["O", 0.6034, 0.3651, 0.7277], ["O", 0.327, 0.7105, 0.1067], ["O", 0.241, 0.8419, 0.2121], ["O", 0.8764, 0.0748, 0.5084], ["Ca", 0.4845, 0.7338, 0.7573], ["O", 0.5751, 0.7359, 0.9443], ["O", 0.0169, 0.1518, 0.6813], ["B", 0.3372, 0.4799, 0.499], ["O", 0.2546, 0.5529, 0.5046], ["Ca", 0.5264, 0.6248, 0.3069], ["O", 0.7711, 0.3019, 0.4106], ["B", 0.6169, 0.0076, 0.693], ["O", 0.1462, 0.5545, 0.1444], ["O", 0.1644, 0.206, 0.0526], ["O", 0.4112, 0.0759, 0.4253], ["O", 0.8679, 0.808, 0.1246], ["O", 0.222, 0.2369, 0.3131], ["B", 0.951, 0.5059, 0.644], ["B", 0.888, 0.9812, 0.4548], ["O", 0.6109, 0.1201, 0.698], ["O", 0.6839, 0.3203, 0.0399], ["Ca", 0.9728, 0.906, 0.998], ["B", 0.9828, 0.0512, 0.3117], ["B", 0.2752, 0.3355, 0.3064], ["O", 0.5536, 0.9415, 0.7544], ["B", 0.4025, 0.633, 0.074], ["B", 0.8832, 0.1162, 0.1377], ["Ca", 0.7099, 0.9019, 0.1657], ["O", 0.4077, 0.0432, 0.0878], ["O", 0.7855, 0.2049, 0.6656], ["Ca", 0.7142, 0.3562, 0.2287], ["Ca", 0.9154, 0.2546, 0.532], ["O", 0.5884, 0.0003, 0.267], ["O", 0.804, 0.2071, 0.14], ["B", 0.0329, 0.811, 0.7339], ["O", 0.6811, 0.7228, 0.2392], ["O", 0.4424, 0.8694, 0.8904], ["B", 0.3203, 0.7552, 0.2108], ["B", 0.3652, 0.0581, 0.6738], ["O", 0.6398, 0.0096, 0.4557], ["O", 0.9474, 0.8538, 0.6822], ["O", 0.6368, 0.1736, 0.3492], ["B", 0.2223, 0.7415, 0.7326], ["B", 0.1481, 0.5909, 0.0394], ["O", 0.9355, 0.7196, 0.2867], ["B", 0.1379, 0.8127, 0.2445], ["B", 0.5921, 0.4656, 0.7477], ["O", 0.0484, 0.8432, 0.1829], ["O", 0.7385, 0.5483, 0.1455], ["O", 0.0941, 0.6858, 0.0022], ["O", 0.0061, 0.6366, 0.4469], ["Ca", 0.3026, 0.7369, 0.4876], ["O", 0.5833, 0.5668, 0.771], ["Ca", 0.286, 0.3181, 0.7187], ["O", 0.8479, 0.0022, 0.8768], ["B", 0.4678, 0.9742, 0.8342], ["B", 0.3037, 0.526, 0.9276], ["O", 0.197, 0.5301, 0.9574], ["Ca", 0.8794, 0.7289, 0.5548], ["Ca", 0.2933, 0.1173, 0.9405], ["O", 0.424, 0.5008, 0.419], ["O", 0.5079, 0.7134, 0.5513], ["B", 0.6188, 0.0597, 0.3531], ["O", 0.3324, 0.4455, 0.8531], ["B", 0.6883, 0.2355, 0.4332], ["B", 0.1137, 0.7264, 0.8983], ["O", 0.3452, 0.3857, 0.5573], ["B", 0.0808, 0.1246, 0.0442], ["O", 0.489, 0.5993, 0.1306], ["B", 0.9459, 0.7893, 0.1976], ["O", 0.7056, 0.6685, 0.5122], ["O", 0.3166, 0.7285, 0.6816], ["O", 0.8956, 0.0651, 0.2436], ["O", 0.3875, 0.331, 0.3274], ["B", 0.1751, 0.4422, 0.1754], ["O", 0.253, 0.3759, 0.1046], ["O", 0.0311, 0.7901, 0.8506], ["B", 0.0215, 0.6987, 0.3582], ["O", 0.075, 0.1139, 0.3149], ["O", 0.3221, 0.9064, 0.4277], ["O", 0.5092, 0.0529, 0.9205], ["O", 0.9711, 0.9595, 0.3817], ["B", 0.6077, 0.6907, 0.5348], ["O", 0.995, 0.4216, 0.6009], ["O", 0.9095, 0.5919, 0.6819], ["O", 0.8055, 0.8996, 0.4744], ["B", 0.6841, 0.1902, 0.6341], ["O", 0.2093, 0.7122, 0.8434], ["O", 0.7567, 0.1637, 0.9506], ["B", 0.4871, 0.006, 0.0245], ["O", 0.2204, 0.4352, 0.2891], ["Ca", 0.587, 0.2396, 0.8779], ["O", 0.9819, 0.1522, 0.087], ["O", 0.1248, 0.7458, 0.3357], ["B", 0.8109, 0.0627, 0.959], ["O", 0.5068, 0.4008, 0.9388], ["O", 0.6991, 0.9544, 0.6301], ["Ca", 0.5957, 0.5487, 0.9868], ["B", 0.1133, 0.2169, 0.3479], ["O", 0.1102, 0.0328, 0.9908], ["O", 0.372, 0.0244, 0.7845], ["O", 0.3838, 0.9772, 0.5975], ["O", 0.5576, 0.4303, 0.2996]]}, "structure_after_r2scan": {"lattice_angstrom": [[12.049, 0.012, -0.083], [0.012, 11.601, 0.238], [-0.083, 0.238, 12.218]], "sites_fractional": [["B", 0.1545, 0.2883, 0.1074], ["Ca", 0.4033, 0.0123, 0.2514], ["B", 0.7162, 0.9482, 0.5117], ["O", 0.3213, 0.1561, 0.6354], ["O", 0.4278, 0.8298, 0.2044], ["O", 0.5554, 0.8915, 0.0187], ["B", 0.3726, 0.9692, 0.4727], ["O", 0.1625, 0.2313, 0.8149], ["O", 0.0786, 0.3395, 0.1727], ["O", 0.1345, 0.8, 0.6902], ["Ca", 0.4325, 0.2371, 0.5025], ["B", 0.4897, 0.4154, 0.3355], ["O", 0.3923, 0.2535, 0.8632], ["O", 0.3788, 0.5406, 0.0259], ["B", 0.0769, 0.1963, 0.7676], ["B", 0.7515, 0.2575, 0.052], ["B", 0.5218, 0.8035, 0.9475], ["O", 0.7956, 0.0268, 0.0824], ["Ca", 0.8533, 0.0349, 0.7151], ["O", 0.6334, 0.2276, 0.518], ["Ca", 0.1452, 0.4737, 0.4524], ["B", 0.42, 0.3627, 0.8891], ["O", 0.0741, 0.2877, 0.4254], ["B", 0.6948, 0.6402, 0.2425], ["O", 0.5042, 0.3384, 0.6755], ["O", 0.3055, 0.6998, 0.1159], ["O", 0.2358, 0.8751, 0.1796], ["O", 0.8736, 0.082, 0.5261], ["Ca", 0.4914, 0.7107, 0.7406], ["O", 0.5635, 0.6988, 0.9426], ["O", 0.9934, 0.1663, 0.7136], ["B", 0.3634, 0.5027, 0.4735], ["O", 0.3098, 0.6044, 0.4601], ["Ca", 0.4642, 0.7034, 0.3521], ["O", 0.7925, 0.3157, 0.4277], ["B", 0.5988, 0.9896, 0.6694], ["O", 0.127, 0.5444, 0.1435], ["O", 0.1578, 0.1848, 0.0581], ["O", 0.4134, 0.0689, 0.4304], ["O", 0.8532, 0.8025, 0.1512], ["O", 0.2366, 0.2326, 0.3264], ["B", 0.0087, 0.5108, 0.6641], ["B", 0.8939, 0.989, 0.4703], ["O", 0.5878, 0.1072, 0.6694], ["O", 0.7025, 0.358, 0.0595], ["Ca", 0.9477, 0.9075, 0.006], ["B", 0.9854, 0.0575, 0.3169], ["B", 0.2892, 0.3355, 0.3065], ["O", 0.5285, 0.9188, 0.7226], ["B", 0.3848, 0.6122, 0.116], ["B", 0.8764, 0.1077, 0.1402], ["Ca", 0.6796, 0.8829, 0.1682], ["O", 0.4222, 0.0434, 0.0613], ["O", 0.756, 0.2135, 0.6784], ["Ca", 0.7568, 0.3688, 0.2427], ["Ca", 0.9287, 0.2656, 0.5472], ["O", 0.5939, 0.0203, 0.2554], ["O", 0.8269, 0.2211, 0.1338], ["B", 0.0344, 0.8278, 0.7393], ["O", 0.6542, 0.7226, 0.294], ["O", 0.4364, 0.8418, 0.8735], ["B", 0.3294, 0.8011, 0.1668], ["B", 0.3319, 0.0431, 0.6596], ["O", 0.6456, 0.0012, 0.4425], ["O", 0.9489, 0.8685, 0.6806], ["O", 0.6829, 0.1761, 0.3416], ["B", 0.2254, 0.7492, 0.75], ["B", 0.1373, 0.5923, 0.042], ["O", 0.952, 0.7275, 0.3127], ["B", 0.1417, 0.8333, 0.2261], ["B", 0.5398, 0.44, 0.6892], ["O", 0.0391, 0.8542, 0.18], ["O", 0.732, 0.5627, 0.1842], ["O", 0.085, 0.6959, 0.0082], ["O", 0.0608, 0.6618, 0.4663], ["Ca", 0.2425, 0.7706, 0.5213], ["O", 0.5713, 0.5406, 0.7024], ["Ca", 0.2929, 0.3272, 0.7099], ["O", 0.8069, 0.0068, 0.8913], ["B", 0.451, 0.9504, 0.8111], ["B", 0.2974, 0.5072, 0.955], ["O", 0.1889, 0.5363, 0.9595], ["Ca", 0.9034, 0.7285, 0.5576], ["Ca", 0.2867, 0.105, 0.928], ["O", 0.4658, 0.4922, 0.4193], ["O", 0.5487, 0.7176, 0.5383], ["B", 0.6395, 0.0658, 0.3425], ["O", 0.3303, 0.4431, 0.8684], ["B", 0.7081, 0.2429, 0.4305], ["B", 0.1117, 0.7449, 0.9081], ["O", 0.3165, 0.4091, 0.5282], ["B", 0.0793, 0.0998, 0.0332], ["O", 0.4668, 0.5941, 0.1871], ["B", 0.9416, 0.7932, 0.2148], ["O", 0.7434, 0.6388, 0.5394], ["O", 0.3106, 0.7119, 0.6944], ["O", 0.895, 0.0616, 0.2499], ["O", 0.4023, 0.3333, 0.3189], ["B", 0.1671, 0.4314, 0.1768], ["O", 0.2415, 0.3647, 0.1022], ["O", 0.0272, 0.8066, 0.8536], ["B", 0.0522, 0.7173, 0.3677], ["O", 0.0771, 0.1243, 0.3065], ["O", 0.3641, 0.8716, 0.4153], ["O", 0.5025, 0.0347, 0.8853], ["O", 0.9831, 0.9742, 0.4034], ["B", 0.6449, 0.6737, 0.5388], ["O", 0.0509, 0.4222, 0.6221], ["O", 0.9662, 0.6006, 0.6971], ["O", 0.8151, 0.8979, 0.4782], ["B", 0.6672, 0.1883, 0.6213], ["O", 0.2128, 0.7362, 0.862], ["O", 0.731, 0.1809, 0.9649], ["B", 0.4915, 0.9938, 0.9955], ["O", 0.2273, 0.4353, 0.2838], ["Ca", 0.5795, 0.2195, 0.8414], ["O", 0.9746, 0.0993, 0.0727], ["O", 0.1473, 0.7692, 0.3242], ["B", 0.7769, 0.069, 0.9749], ["O", 0.5237, 0.3931, 0.9116], ["O", 0.692, 0.9396, 0.6225], ["Ca", 0.5821, 0.5135, 0.0443], ["B", 0.123, 0.2197, 0.3539], ["O", 0.1108, 0.0191, 0.9647], ["O", 0.3471, 1.0, 0.7684], ["O", 0.3295, 0.959, 0.581], ["O", 0.5869, 0.4026, 0.294]]}, "run_times": ["r²SCAN and HSE06 on the channel's crystal in our DFT code (4 atoms): 11 s on 16 vCPUs (Intel Xeon).", "melt, quench and vibrations of the glass with PET-MAD, 6 runs (127 atoms): 3,410 to 4,682 s each on 4 vCPUs (AMD EPYC).", "r²SCAN relaxation of the glass in our DFT code, 6 runs (127 atoms): 253 to 1,077 s each on 16 vCPUs (AMD EPYC, Intel Xeon).", "levels of the glass in our DFT code, once with HSE06 and twice with dielectric-dependent PBE0, 6 runs (127 atoms): 277 to 637 s each on 16 vCPUs (AMD EPYC, Intel Xeon).", "melt and quench of the insulator on the channel with PET-MAD, 10 runs (311 atoms): 956 to 3,292 s each on 16 vCPUs (AMD EPYC, Intel Xeon).", "r²SCAN relaxation of the stack in our DFT code, 10 runs (401 atoms): 526 to 1,733 s each on 16 vCPUs (AMD EPYC, Intel Xeon)."]}